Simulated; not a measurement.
{"formula": "MgNiP2O7", "space_group": "C2", "property": "magnetic ground state among collinear orders", "method": {"name": "r²SCAN+U (U = 2.4 eV on Ni)", "program": "dft", "known_error": "On oxides and halides with a U in our tests, it told rightly whether a magnet has a net moment or is an antiferromagnet in 158 of 184, missed measured ordered moments by 0.3 μB on average, and gave an order to 10 of 11 that really have none."}, "notes": ["The moments are spins alone, and a site's is that within a sphere whose radius is about 0.4 of its atom's shortest bond.", "In our tests on oxides of divalent Mn or Ni, the gap in r²SCAN with a U was mostly too narrow, by up to 1.8 eV."], "caution": "Some of these results are doubtful; see the notes after them.", "values": {"magnetic_order": "antiferromagnetic", "kind_of_order_is_decided_in_this_method": true, "net_moment_μB_per_formula_unit": 0.0, "site_moments_μB": {"Ni": [1.74, -1.74]}, "list_of_orders": [{"order": "the ground state's order (spins opposed in all of the Ni–Ni pairs at 4.49 Å and none at 5.24 Å)", "energy_meV_per_magnetic_atom": -1.6}, {"order": "spins opposed in none of the Ni–Ni pairs at 4.49 Å and all at 5.24 Å", "energy_meV_per_magnetic_atom": -1.6}, {"order": "spins opposed in all of the Ni–Ni pairs at 4.49 Å and half at 5.24 Å", "energy_meV_per_magnetic_atom": -0.9}, {"order": "spins opposed in none of the Ni–Ni pairs at 4.49 Å and half at 5.24 Å", "energy_meV_per_magnetic_atom": -0.8}, {"order": "parallel spins", "energy_meV_per_magnetic_atom": 0}]}, "structure": {"cell": {"a": 6.447, "b": 8.27, "c": 4.492, "beta": 103.3}, "sites": [["Mg", "2a", 0, 0, 0], ["Ni", "2a", 0, 0.3738, 0], ["P", "4c", 0.2197, 0.692, 0.4071], ["O", "2b", 0, 0.709, 0.5], ["O", "4c", 0.12, 0.1868, 0.2853], ["O", "4c", 0.2217, 0.5372, 0.2256], ["O", "4c", 0.2332, 0.8433, 0.2179]], "relaxed_in": "r²SCAN+U (U = 2.4 eV on Ni)", "starting_structure": "a calculated one from the Materials Project"}, "ground_state": {"method": "r²SCAN+U", "program": "dft", "energy_above_hull_meV_per_atom": 7}, "notes_on_the_results": {"notes": ["By their coarse meshes of k-points, the list's energies can be several meV off.", "Spins are opposed in all of the Ni–Ni pairs at 4.49 Å and in none at 5.24 Å. The spins form alternating (001) layers, 4.4 Å apart.", "This is the lowest state found from seven collinear starts. The list's distances and energies, per Ni, are from rougher runs with fewer k-points, on the structure relaxed from parallel spins. With the full k-points, and relaxed only where that promised a gain, this state lies 1.6 meV per Ni below parallel spins. The list leaves out further states, from −0.1 up."]}}